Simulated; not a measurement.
{"formula": "BaIn2O4", "space_group": "Pnma", "property": "lattice thermal conductivity", "of": {"temperature_K": 300}, "method": {"name": "the phonons' Boltzmann equation with three-phonon, four-phonon and isotope scattering, and wave-like tunnelling between branches, on forces from r²SCAN", "program": "The DFT code, phono3py 4.13 and FourPhonon 1.3, with our own scripts for the force constants", "known_error": "In our test of r²SCAN near 300 K on 44 crystals that are bonded in three dimensions, it lay typically 13% above single crystals' measured values and 50% above polycrystals', and one in ten was off by a factor of 2."}, "notes": ["The crystal is taken as perfectly ordered, and any mixing of its elements on one kind of site, as in a solid solution, would usually lower the conductivity, and greatly if their masses differ widely.", "The conductivity is a mean over directions, for the perfect lattice as it is at 0 K, whether or not that survives to this temperature.", "The force constants were fitted to the forces in 50 randomly displaced supercells, with Born charges found by perturbation theory with r²SCAN.", "The strongest bonds set the cubic forces' share, which says little of a loosely held atom.", "The carriers' medians are weighted by the heat that each mode carries, and that of the free path needn't be the product of the other two. These medians follow whichever modes still carry the heat, so more scattering can raise them.", "The carriers' speed along a direction is only its part that way, and the figures that name no direction are of the mean.", "Branches are counted from the lowest at each wavevector.", "The phonons' mesh has 195 wavevectors, and a listed mode's share of the heat is that of all its equivalent wavevectors together. The modes nearest Γ also stand for the longer waves that the mesh misses, so their shares, and those of the lowest frequencies, depend on the mesh.", "Tunnelling between branches is in the conductivity, and is left out of the shares of the heat and of the medians.", "The grains' walls are taken to scatter every phonon. The values by axis within one grain have the bulk crystal's tunnelling.", "An element's sites are numbered in the order in which the structure lists them.", "Wavevectors q are in the reciprocal axes of the conventional cell.", "The remaining notes are on the crystal's structure and ground state.", "The gap in r²SCAN is typically 20 to 30% too narrow, by our tests."], "structure": {"cell": {"a": 10.158, "b": 3.328, "c": 11.761}, "sites": [["Ba", "4c", 0.2451, 0.25, 0.1514], ["In", "4c", 0.0701, 0.25, 0.3906], ["In", "4c", 0.0793, 0.25, 0.8937], ["O", "4c", 0.0716, 0.25, 0.5744], ["O", "4c", 0.2934, 0.25, 0.8471], ["O", "4c", 0.3857, 0.25, 0.5153], ["O", "4c", 0.4786, 0.25, 0.2825]], "relaxed_in": "r²SCAN", "starting_structure": "a calculated one from the Alexandria database"}, "values": {"conductivity_W_per_m_K": 6.2, "conductivity_by_axis_W_per_m_K": {"a": 5.2, "b": 9.3, "c": 4.1}, "isotopically_pure_conductivity_W_per_m_K": 6.2, "conductivity_in_100_nm_grains_W_per_m_K": 4.2, "conductivity_by_axis_within_one_100_nm_grain_W_per_m_K": {"a": 3.2, "b": 6.9, "c": 2.6}, "frequency_below_which_heat_is_carried_in_100_nm_grains_cm-1": {"50%": 84, "90%": 167}, "percent_of_heat_by_the_lowest_three_branches_in_100_nm_grains": 34, "lattice_thermal_diffusivity_mm2_per_s": 2.5, "isochoric_heat_capacity_MJ_per_m3_K": 2.45, "heat_carriers": {"median_free_path_nm": 35, "median_speed_km_per_s": 2.7, "median_lifetime_ps": 12, "percent_of_heat_capacity_that_carries_half_the_heat": 0.95}, "heat_carriers_along_the_best_direction": {"median_speed_km_per_s": 2.0, "median_lifetime_ps": 6.9, "percent_of_heat_capacity_that_carries_half_the_heat": 1.8}, "heat_carriers_along_the_worst_direction": {"median_speed_km_per_s": 2.1, "median_lifetime_ps": 17, "percent_of_heat_capacity_that_carries_half_the_heat": 0.22}, "frequency_below_which_heat_is_carried_cm-1": {"50%": 63, "90%": 149}, "percent_of_heat_by_frequency_cm-1": {"0 to 40": 26, "40 to 60": 22, "60 to 80": 15, "80 to 100": 9, "100 to 120": 8, "120 to 140": 7, "140 to 160": 6, "160 to 180": 2, "180 to 200": 1, "over 200": 5}, "percent_of_heat_by_branch": {"1": 16, "2": 19, "3": 14, "4": 5, "5": 6, "6": 2, "7 to 84": 38}, "modes_that_carry_the_most_heat": [{"branch": 3, "at": "q = (0, 1/13, 0)", "equivalent_wavevectors": 2, "frequency_cm-1": 46, "speed_km_per_s": 5.9, "lifetime_ps": 38, "percent_of_heat": 4.3}, {"branch": 3, "at": "q = (1/5, 0, 0)", "equivalent_wavevectors": 2, "frequency_cm-1": 36, "speed_km_per_s": 5.4, "lifetime_ps": 47, "percent_of_heat": 3.4}, {"branch": 3, "at": "q = (1/5, 1/13, 0)", "equivalent_wavevectors": 4, "frequency_cm-1": 56, "speed_km_per_s": 5.4, "lifetime_ps": 21, "percent_of_heat": 3.3}, {"branch": 2, "at": "q = (1/5, 1/13, 1/3)", "equivalent_wavevectors": 8, "frequency_cm-1": 44, "speed_km_per_s": 3.0, "lifetime_ps": 22, "percent_of_heat": 2.3}, {"branch": 2, "at": "q = (1/5, 0, 0)", "equivalent_wavevectors": 2, "frequency_cm-1": 20, "speed_km_per_s": 3.0, "lifetime_ps": 89, "percent_of_heat": 2.1}, {"branch": 2, "at": "q = (0, 0, 1/3)", "equivalent_wavevectors": 2, "frequency_cm-1": 29, "speed_km_per_s": 2.9, "lifetime_ps": 55, "percent_of_heat": 2.1}, {"branch": 5, "at": "q = (0, 1/13, 1/3)", "equivalent_wavevectors": 4, "frequency_cm-1": 66, "speed_km_per_s": 4.6, "lifetime_ps": 15, "percent_of_heat": 2.1}, {"branch": 2, "at": "q = (1/5, 1/13, 0)", "equivalent_wavevectors": 4, "frequency_cm-1": 33, "speed_km_per_s": 3.2, "lifetime_ps": 36, "percent_of_heat": 2.0}], "heat_capacity_weighted_anharmonic_linewidth_percent_of_frequency": 2.2, "cubic_forces_at_classical_thermal_displacements_percent_of_harmonic": 17, "four_phonon_percent_of_heat_carrying_phonons_scattering": 4, "tunnelling_percent_of_conductivity": 7}, "ground_state": {"method": "r²SCAN", "program": "dft", "energy_above_hull_meV_per_atom": 0, "magnetic_order": "none"}, "notes_on_the_results": {"notes": ["The conductivity would be 4% higher without four-phonon scattering, and unchanged in the relaxation-time approximation.", "Our own correction for the longest sound waves, which phono3py's mesh samples poorly, gives 14% of the conductivity.", "Tunnelling isn't calculated again for the mean values without four-phonon scattering, with one isotope of each element and in grains, but is held at 0.42 W/(m K).", "By the fitted force constants, the lowest optical mode at Γ is 58 cm⁻¹, moving the atoms mostly along b, with 58% of its kinetic energy on Ba and 35% on In (32% on In1); and the lowest mode of the waves that double the cell, at q = (0, 0, 1/2), is 38 cm⁻¹, moving the atoms mostly along b, with 48% of its kinetic energy on In (28% on In1 and 21% on In2), 39% on Ba and 12% on O. Under 40 cm⁻¹ the fit can be off by tens of cm⁻¹, and can hide a weak instability.", "A separate calculation of its harmonic spectrum, by frozen waves, found no imaginary mode at its own wavevectors."]}, "run_times": {"this_property": ["Drawing of randomly displaced supercells: 2 s on 4 vCPUs (AMD EPYC).", "r²SCAN single point, 54 runs: from 11 s (140 atoms, 1 k-point) to 30 s (140 atoms, 2 k-points) on 16 vCPUs, summing to 16 min.", "r²SCAN DFPT permittivity and Born charges with their ground state (28 atoms, 40 k-points, further k-points of its own for the field's response): 54 s on 16 vCPUs (AMD EPYC).", "phono3py and FourPhonon, phonon Boltzmann transport with three-phonon scattering and randomly sampled four-phonon processes, after a fit of force constants to given forces (28 atoms, 195 three-phonon q-points): 5.9 min on 16 vCPUs (Intel Xeon).", "Together these used 6.0 vCPU-hours."]}}